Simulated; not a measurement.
{"formula": "SrAg2GaS4", "space_group": "I-42m", "property": "optical response and colour of a metal", "method": {"name": "r²SCAN", "program": "dft", "known_error": "In our tests on 21 metals, its reflectance near 633 nm missed the measured one by 4 percentage points in the median, but by 19 to 28 in copper, TiN and AuAl₂, and in an earlier test by 38 in VN."}, "notes": ["The spectrum is that of independent particles, without local fields or spin–orbit coupling. The free electrons' damping isn't calculated, but taken as 0.1 eV. The transitions between bands are smeared by 0.1 eV, and their lifetimes, which would smooth peaks and dips, are left out.", "A reflectance is a flat surface's at normal incidence, and the colour is that of its mirror reflection in daylight. They and ε are means over polarisations. The film is free-standing and has that mean ε, and the sunlight is AM1.5G. The sphere is far smaller than the wavelength, and a value for a range is a mean over photon energy.", "r²SCAN puts the filled d bands of Ag too high, so any transitions from them begin too low, in a true metal by some tenths of an eV.", "The lowest plasmon is taken as the first energy at which ε₁ rises through zero with an ε₂ under 2, or under 5 if that zero is sharp. The strongest peak of energy loss can lie far higher."], "structure": {"cell": {"a": 6.815, "c": 7.496}, "sites": [["Ag", "4d", 0, 0.5, 0.25], ["Sr", "2a", 0, 0, 0], ["Ga", "2b", 0, 0, 0.5], ["S", "8i", 0.1952, 0.1952, 0.3274]], "relaxed_in": "r²SCAN", "starting_structure": "a calculated one from the Alexandria database"}, "values": {"unscreened_plasma_energy_of_free_electrons_eV": 2.16, "least_unscreened_plasma_energy_over_polarisations_eV": 1.56, "polarisation_of_plasmon_and_onset": "across c", "lowest_plasmon_eV": 1.2, "interband_onset_eV": null, "width_of_clear_window_above_plasmon_eV": 0.0, "reflectance_percent": {"450 nm": 19, "550 nm": 18, "633 nm": 18, "650 nm": 18}, "permittivity_at_633_nm": {"ε1": 5.1, "ε2": 2.3}, "interband_ε2": {"0.5 eV": 8.8, "0.75 eV": 11, "1 eV": 3.0, "1.25 eV": 1.2, "1.5 eV": 1.5, "2 eV": 2.2, "3 eV": 2.0, "5 eV": 5.4}, "colour_CIELAB": {"L*": 49, "a*": -2, "b*": -2, "C*": 3}, "sunlight_absorbed_by_an_opaque_piece_percent": 78, "daylight_through_a_10_nm_film_percent": 78, "width_of_hyperbolic_range_eV": 0.0, "absorption_of_a_small_sphere_in_water_um2_per_um3": {"400 to 700 nm": 5.6, "700 to 1350 nm": 9.1}, "mean_interband_ε2_from_800_to_2500_nm": 5.2}, "ground_state": {"method": "r²SCAN", "program": "dft", "energy_above_hull_meV_per_atom": 11, "magnetic_order": "none"}, "notes_on_the_results": {"notes": ["The free electrons' plasma energy is 2.16 eV (2.4 across c and 1.6 along c). The plasmon is given for light polarised across c, where the crystal conducts best. With the transitions between bands, the lowest plasmon lies at 1.20 eV, where that polarisation's ε₁ rises through zero and ε₂, with the free electrons' part, is 2.0. With such a loss a zero counts only if its width is under a fifth of its energy, and this one's width is 0.19 eV, which depends on the assumed damping. By axis, the lowest plasmons are: 1.20 eV across c and none under 8 eV (a zero at 0.72 eV is too damped) along c.", "Up to 8 eV, the mean ε₂ of the transitions between bands has local peaks of 13 at 0.6 eV, 2.2 at 2.0 eV, 5.5 at 3.8 eV and 8.1 at 6.3 eV. For light polarised across c, the ε₂ of the transitions between bands is already over 1 at 0.3 eV, the lowest energy that is looked at, so no onset is given. It is over 1 at the plasmon, so no clear window, in which it would stay under 1, opens there.", "At 633 nm, depending on the polarisation, it reflects 20% across c and 15% along c, a contrast of 4 points by the unrounded values.", "Between 0.5 and 5 eV, a small sphere of it in water absorbs with its most prominent peak at 1.09 eV, where its cross-section for each volume is 23 μm² per μm³ and ε is −2.5 + 3.1i for the polarisation that absorbs most. The sphere's plasmon needs ε₁ near −3.5 and a small ε₂.", "From 0.72 eV to 1.19 eV, ε₁ is negative for one polarisation and positive for another, and that is the widest of several such stretches. But to count as hyperbolic it has to be larger in size than ε₂ in both, and no such range is 0.05 eV wide. Within that stretch it comes nearest at 1.00 eV, where ε is −4.8 + 4.8i across c and 2.4 + 0.76i along c."]}, "run_times": {"this_property": ["r²SCAN single point with independent-particle optics (8 atoms, 7×7×7 k-mesh, 98 bands, k·p interpolation between the k-points): 60 s on 4 vCPUs (AMD EPYC)."]}}